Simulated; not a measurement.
{"formula": "Cs2AgScBr6", "space_group": "Fm-3m", "property": "Bader charges", "method": {"name": "r²SCAN+rVV10, with Bader's analysis of the density", "program": "our DFT code", "known_error": "In our tests on over 100 crystals, our DFT code's and VASP's mean charges of an element differed by 0.01 e in the median, and by about 0.3 e at most, in perchlorates, where our DFT code's match a calculation with all the electrons."}, "notes": ["A Bader charge is not an oxidation state: in a salt it's usually smaller, and in an alloy it also counts how the atoms share the space.", "Our own script averages the atoms' charges, and gives any maximum of the density on a bond between two like atoms of a non-metal or metalloid to those atoms.", "The remaining notes are on the crystal's structure and ground state.", "r²SCAN+rVV10 puts Cu's and Ag's filled d levels too high, so such a compound's gap is typically 1 to 2 eV too narrow, and can close."], "structure": {"cell": {"a": 10.91}, "sites": [["Cs", "8c", 0.25, 0.25, 0.25], ["Ag", "4a", 0, 0, 0], ["Sc", "4b", 0.5, 0.5, 0.5], ["Br", "24e", 0.2578, 0, 0]], "relaxed_in": "r²SCAN+rVV10", "starting_structure": "a calculated one from the Materials Project"}, "values": {"mean_charges_e": {"Cs": 0.86, "Ag": 0.57, "Sc": 1.91, "Br": -0.7}, "mean_basin_volumes_Å3": {"Cs": 38.3, "Ag": 19.1, "Sc": 10.3, "Br": 36.5}}, "ground_state": {"method": "r²SCAN+rVV10", "program": "our DFT code", "energy_above_hull_meV_per_atom": 0, "magnetic_order": "none"}, "run_times": {"this_property": ["Our DFT code, r²SCAN+rVV10 single point with Bader charges (10 atoms, 5×5×5 k-mesh): 25 s on 4 vCPUs (Intel Xeon)."]}}